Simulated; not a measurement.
{"formula": "SrPt2AlSn", "space_group": "P2_1/m", "property": "plasma frequency and Fermi velocity", "method": {"name": "r²SCAN", "program": "The DFT code and BoltzTraP2 26.3.1", "known_error": "In our tests on 28 metals, its plasma frequencies missed the measured ones by 13% in the median and were mostly too high, most of all in the magnets Fe and FeSn, at 1.7 and 2.6 times the measured."}, "notes": ["BoltzTraP2 interpolated the bands from 1991 irreducible k-points. The sums over the Fermi surface are at 300 K, without spin–orbit coupling. The plasma frequency is Drude's, unscreened. All electrons are taken to have one mean free path λ, which isn't calculated. Correlations that make electrons heavier are left out."], "structure": {"cell": {"a": 4.549, "b": 4.493, "c": 10.579, "beta": 91.43}, "sites": [["Sr", "2e", 0.2372, 0.25, 0.2522], ["Pt", "2e", 0.2588, 0.25, 0.6129], ["Pt", "2e", 0.7892, 0.25, 0.0007], ["Al", "2e", 0.7527, 0.25, 0.5003], ["Sn", "2e", 0.2818, 0.25, 0.8683]], "relaxed_in": "r²SCAN", "starting_structure": "a calculated one from the Open Quantum Materials Database"}, "values": {"plasma_frequency_eV": 4.6, "rms_fermi_velocity_1e5_m_per_s": 5.5, "resistivity_times_mean_free_path_1e-16_ohm_m2": 13.4, "lowest_plasma_frequency_eV": 3.76, "highest_plasma_frequency_eV": 5.1, "resistivity_times_mean_free_path_along_best_axis_1e-16_ohm_m2": 10.8, "resistivity_times_mean_free_path_along_worst_axis_1e-16_ohm_m2": 20.7}, "ground_state": {"method": "r²SCAN", "program": "dft", "energy_above_hull_meV_per_atom": 76, "magnetic_order": "none"}, "notes_on_the_results": {"notes": ["The plasma frequency is 5.10 eV along b, 4.82 at 10° from a and 3.76 at 10° from the normal to the ab plane, with a root mean square of 4.60. On their own k-mesh, these sums have 0.58 states per eV and atom at the Fermi level.", "The resistivity times λ is 10.8 × 10⁻¹⁶ Ω m² along b, 12.1 at 6° from a and 20.7 at 6° from the normal to the ab plane, with a harmonic mean of 13.4."]}, "run_times": {"this_property": ["r²SCAN single point with band energies, 8 runs (10 atoms, 210 k-points): from 16 s (bands at 105 k-points) to 33 s (bands at 995 k-points) on 16 vCPUs (Intel Xeon), summing to 3.0 min.", "BoltzTraP2, band interpolation and Boltzmann transport, 4 runs (10 atoms, 8 bands): from 6 s (105 irreducible k-points) to 28 s (1,991 irreducible k-points) on 4 vCPUs (AMD EPYC), summing to 50 s.", "Together these used 51 vCPU-minutes."]}}